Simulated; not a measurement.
{"formula": "Cu2NiSiO5", "space_group": "C2/m", "property": "infrared spectrum", "method": {"name": "r²SCAN+U (U = 2.4 eV on Ni), from the harmonic vibrations at Γ and the Born charges, with those charges from Berry phases, and with the electronic permittivity in HSE06", "program": "dft", "known_error": "In our tests of r²SCAN on 200 measured infrared and Raman lines of 41 crystals, half of the frequencies were within 1.6% and nine in ten within 7%, soft ones worst, but no intensity was compared with a measurement; none of those tests was on a magnet."}, "notes": ["In our tests HSE06's electronic permittivity was 5% below the measured one in MnO, and 7 to 25% below PBEsol+U's in four oxides.", "By symmetry, the optical modes are 14Ag + 10Bg, seen in Raman spectra alone; and 11Au + 16Bu, seen in infrared spectra alone.", "Only a few kinds of bond are examined in naming a mode's motion, so it may also stretch others.", "The magnetic order has less symmetry than the atoms, and the modes are averaged over its domains, so any splitting that it causes is left out.", "The lines are at their harmonic, transverse frequencies. Stability away from Γ wasn't calculated. Intensities are areas, averaged over directions and for a mole of the formula as it's written. A relative one has the largest as 100, and is null where symmetry forbids the line. Brackets give the direction of the field that is absorbed. Only the main shares of the kinetic energy are given.", "The remaining notes are on the crystal's structure and ground state.", "r²SCAN binds monovalent Cu in oxides too weakly against divalent Cu and the metal, by about 0.1 eV for each Cu atom in our test against measurement. So it makes Cu₂O unstable against CuO and Cu, though the real one is stable.", "r²SCAN+U can choose the wrong magnetic order, or give one to a crystal that really has none."], "caution": "Some of these results are doubtful; see the notes after them.", "values": {"infrared_active_lines": 27, "strongest_line_cm-1": 946, "its_intensity_km_per_mol": 844, "total_intensity_km_per_mol": 5166, "highest_polar_longitudinal_frequency_cm-1": 1017, "lines": [{"frequency_cm-1": 107, "symmetry": "Au (∥ b)", "relative_intensity": 4, "raman_active": false, "kinetic_energy": "Cu 83%"}, {"frequency_cm-1": 108, "symmetry": "Bg", "relative_intensity": null, "raman_active": true, "kinetic_energy": "Cu 97%"}, {"frequency_cm-1": 119, "symmetry": "Bu (⊥ b)", "relative_intensity": 1, "raman_active": false, "kinetic_energy": "Cu 45%, Ni 26%, O 21%"}, {"frequency_cm-1": 128, "symmetry": "Au (∥ b)", "relative_intensity": 0, "raman_active": false, "kinetic_energy": "Cu 62%, Ni 24%"}, {"frequency_cm-1": 146, "symmetry": "Bu (⊥ b)", "relative_intensity": 3, "raman_active": false, "kinetic_energy": "Cu 91%"}, {"frequency_cm-1": 150, "symmetry": "Bg", "relative_intensity": null, "raman_active": true, "kinetic_energy": "Ni 65%, O 21%"}, {"frequency_cm-1": 157, "symmetry": "Au (∥ b)", "relative_intensity": 0, "raman_active": false, "kinetic_energy": "Cu 79%, O 18%"}, {"frequency_cm-1": 167, "symmetry": "Bg", "relative_intensity": null, "raman_active": true, "kinetic_energy": "Ni 85%"}, {"frequency_cm-1": 176, "symmetry": "Ag", "relative_intensity": null, "raman_active": true, "kinetic_energy": "Cu 70%"}, {"frequency_cm-1": 177, "symmetry": "Bu (⊥ b)", "relative_intensity": 0, "raman_active": false, "kinetic_energy": "Ni 51%, Cu 26%, O 21%"}, {"frequency_cm-1": 196, "symmetry": "Ag", "relative_intensity": null, "raman_active": true, "kinetic_energy": "O 35%, Cu 24%, Ni 21%"}, {"frequency_cm-1": 210, "symmetry": "Au (∥ b)", "relative_intensity": 3, "raman_active": false, "kinetic_energy": "Cu 78%, O 21%"}, {"frequency_cm-1": 231, "symmetry": "Bg", "relative_intensity": null, "raman_active": true, "kinetic_energy": "O 80%, Ni 19%", "motion": "turns SiO₄ groups"}, {"frequency_cm-1": 233, "symmetry": "Bu (⊥ b)", "relative_intensity": 0, "raman_active": false, "kinetic_energy": "Cu 88%"}, {"frequency_cm-1": 242, "symmetry": "Ag", "relative_intensity": null, "raman_active": true, "kinetic_energy": "O 61%, Si 20%"}, {"frequency_cm-1": 251, "symmetry": "Ag", "relative_intensity": null, "raman_active": true, "kinetic_energy": "Cu 62%, O 36%"}, {"frequency_cm-1": 256, "symmetry": "Au (∥ b)", "relative_intensity": 3, "raman_active": false, "kinetic_energy": "O 60%, Ni 19%"}, {"frequency_cm-1": 259, "symmetry": "Bu (⊥ b)", "relative_intensity": 28, "raman_active": false, "kinetic_energy": "O 46%, Ni 36%"}, {"frequency_cm-1": 286, "symmetry": "Ag", "relative_intensity": null, "raman_active": true, "kinetic_energy": "Ni 51%, O 46%"}, {"frequency_cm-1": 289, "symmetry": "Bg", "relative_intensity": null, "raman_active": true, "kinetic_energy": "O 72%, Si 16%"}, {"frequency_cm-1": 291, "symmetry": "Bu (⊥ b)", "relative_intensity": 13, "raman_active": false, "kinetic_energy": "Cu 44%, O 43%"}, {"frequency_cm-1": 300, "symmetry": "Au (∥ b)", "relative_intensity": 22, "raman_active": false, "kinetic_energy": "O 72%"}, {"frequency_cm-1": 313, "symmetry": "Bu (⊥ b)", "relative_intensity": 11, "raman_active": false, "kinetic_energy": "Cu 44%, O 35%, Ni 19%"}, {"frequency_cm-1": 316, "symmetry": "Bg", "relative_intensity": null, "raman_active": true, "kinetic_energy": "O 83%, Ni 15%", "motion": "turns SiO₄ groups"}, {"frequency_cm-1": 321, "symmetry": "Ag", "relative_intensity": null, "raman_active": true, "kinetic_energy": "O 64%, Si 25%"}, {"frequency_cm-1": 366, "symmetry": "Au (∥ b)", "relative_intensity": 8, "raman_active": false, "kinetic_energy": "O 76%", "motion": "turns SiO₄ groups"}, {"frequency_cm-1": 380, "symmetry": "Bu (⊥ b)", "relative_intensity": 19, "raman_active": false, "kinetic_energy": "O 52%, Si 23%, Cu 21%", "motion": "stretches Cu–O"}, {"frequency_cm-1": 390, "symmetry": "Bg", "relative_intensity": null, "raman_active": true, "kinetic_energy": "O 95%", "motion": "bends SiO₄ groups"}, {"frequency_cm-1": 429, "symmetry": "Ag", "relative_intensity": null, "raman_active": true, "kinetic_energy": "O 87%", "motion": "bends SiO₄ groups"}, {"frequency_cm-1": 461, "symmetry": "Bu (⊥ b)", "relative_intensity": 20, "raman_active": false, "kinetic_energy": "O 79%", "motion": "bends SiO₄ groups"}, {"frequency_cm-1": 471, "symmetry": "Ag", "relative_intensity": null, "raman_active": true, "kinetic_energy": "O 83%", "motion": "stretches Cu–O"}, {"frequency_cm-1": 473, "symmetry": "Bu (⊥ b)", "relative_intensity": 22, "raman_active": false, "kinetic_energy": "O 80%", "motion": "bends SiO₄ groups"}, {"frequency_cm-1": 481, "symmetry": "Au (∥ b)", "relative_intensity": 11, "raman_active": false, "kinetic_energy": "O 97%", "motion": "bends SiO₄ groups"}, {"frequency_cm-1": 496, "symmetry": "Ag", "relative_intensity": null, "raman_active": true, "kinetic_energy": "O 81%, Si 18%", "motion": "bends SiO₄ groups"}, {"frequency_cm-1": 517, "symmetry": "Au (∥ b)", "relative_intensity": 25, "raman_active": false, "kinetic_energy": "O 68%, Si 26%", "motion": "bends SiO₄ groups"}, {"frequency_cm-1": 518, "symmetry": "Bg", "relative_intensity": null, "raman_active": true, "kinetic_energy": "O 95%", "motion": "stretches Cu–O"}, {"frequency_cm-1": 527, "symmetry": "Bu (⊥ b)", "relative_intensity": 20, "raman_active": false, "kinetic_energy": "O 80%, Cu 19%", "motion": "stretches Cu–O"}, {"frequency_cm-1": 530, "symmetry": "Bu (⊥ b)", "relative_intensity": 9, "raman_active": false, "kinetic_energy": "O 83%", "motion": "stretches Cu–O"}, {"frequency_cm-1": 559, "symmetry": "Bg", "relative_intensity": null, "raman_active": true, "kinetic_energy": "O 82%, Si 18%", "motion": "bends SiO₄ groups"}, {"frequency_cm-1": 573, "symmetry": "Bu (⊥ b)", "relative_intensity": 38, "raman_active": false, "kinetic_energy": "O 75%, Cu 17%", "motion": "stretches Cu–O"}, {"frequency_cm-1": 586, "symmetry": "Ag", "relative_intensity": null, "raman_active": true, "kinetic_energy": "O 93%", "motion": "stretches Cu–O"}, {"frequency_cm-1": 606, "symmetry": "Au (∥ b)", "relative_intensity": 44, "raman_active": false, "kinetic_energy": "O 80%, Cu 19%", "motion": "stretches Cu–O"}, {"frequency_cm-1": 622, "symmetry": "Ag", "relative_intensity": null, "raman_active": true, "kinetic_energy": "O 79%", "motion": "bends SiO₄ groups"}, {"frequency_cm-1": 836, "symmetry": "Ag", "relative_intensity": null, "raman_active": true, "kinetic_energy": "O 65%, Si 35%", "motion": "stretches Si–O antisymmetrically"}, {"frequency_cm-1": 836, "symmetry": "Bu (⊥ b)", "relative_intensity": 42, "raman_active": false, "kinetic_energy": "O 88%", "motion": "stretches Si–O"}, {"frequency_cm-1": 850, "symmetry": "Ag", "relative_intensity": null, "raman_active": true, "kinetic_energy": "O 98%", "motion": "stretches Si–O symmetrically"}, {"frequency_cm-1": 854, "symmetry": "Bu (⊥ b)", "relative_intensity": 70, "raman_active": false, "kinetic_energy": "O 76%, Si 23%", "motion": "stretches Si–O"}, {"frequency_cm-1": 869, "symmetry": "Au (∥ b)", "relative_intensity": 94, "raman_active": false, "kinetic_energy": "O 60%, Si 40%", "motion": "stretches Si–O antisymmetrically"}, {"frequency_cm-1": 882, "symmetry": "Bg", "relative_intensity": null, "raman_active": true, "kinetic_energy": "O 58%, Si 42%", "motion": "stretches Si–O antisymmetrically"}, {"frequency_cm-1": 946, "symmetry": "Bu (⊥ b)", "relative_intensity": 100, "raman_active": false, "kinetic_energy": "O 55%, Si 45%", "motion": "stretches Si–O antisymmetrically"}, {"frequency_cm-1": 971, "symmetry": "Ag", "relative_intensity": null, "raman_active": true, "kinetic_energy": "O 59%, Si 41%", "motion": "stretches Si–O antisymmetrically"}]}, "structure": {"cell": {"a": 9.343, "b": 6.249, "c": 7.91, "beta": 118.78}, "sites": [["Cu", "4e", 0.25, 0.25, 0], ["Cu", "4i", 0.1122, 0, 0.1997], ["Ni", "4h", 0, 0.2624, 0.5], ["Si", "4i", 0.2719, 0, 0.648], ["O", "4i", 0.1048, 0, 0.4335], ["O", "4i", 0.1288, 0, 0.9702], ["O", "4i", 0.4353, 0, 0.6276], ["O", "8j", 0.2433, 0.2174, 0.7447]], "relaxed_in": "r²SCAN+U (U = 2.4 eV on Ni)", "starting_structure": "a calculated one from the Open Quantum Materials Database"}, "ground_state": {"method": "r²SCAN+U", "program": "dft", "energy_above_hull_meV_per_atom": 42, "magnetic_order": "antiferromagnetic"}, "notes_on_the_results": {"notes": ["The second strongest line, at 869 cm⁻¹, is 94% as strong as the strongest, so a small error could make them change places.", "The Born charges, as means over directions and each element's atoms, are 1.93 for Cu, 2.10 for Ni, 3.34 for Si and −1.86 for O. A line's dipole needn't follow from the mean Born charges, since their principal values run from 0.39 to 2.74 for Cu and from −2.69 to −1.16 for O.", "The remaining notes are on the crystal's structure and ground state.", "In its magnetic order, a distortion shifts atoms by up to 0.02 Å, which is averaged out in the structure that is given.", "The crystal has moments on Cu, which has no U, and in our tests on such compounds the gap in r²SCAN+U was typically a third of HSE06's."]}, "run_times": {"this_property": ["r²SCAN+U finite-difference Γ-point phonons with their ground state (36 atoms, 60 k-points, spin-polarised): 3.4 h on 16 vCPUs (AMD EPYC).", "r²SCAN+U single point with Berry-phase polarisation, 55 runs (36 atoms, 150 k-points, spin-polarised): 6.6 to 20 min each on 16 vCPUs (AMD EPYC), summing to 11 h.", "HSE06 single point (36 atoms, 24 k-points, spin-polarised): 2.2 min on 16 vCPUs (AMD EPYC).", "HSE06 DFPT permittivity and Born charges with their ground state (36 atoms, 24 k-points, spin-polarised): 83 min on 32 vCPUs (AMD EPYC).", "Together these used 277 vCPU-hours."]}}